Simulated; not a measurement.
{"formula": "ScCo12B6", "space_group": "R-3m", "property": "orbital make-up of the electronic states", "method": {"name": "r²SCAN, with Löwdin's projections of the states", "program": "our DFT code", "known_error": "In our tests on 61 crystals, our DFT code and VASP agreed within 0.05 eV on a centre and 1 point on a share nine times in ten, but another choice of orbitals often changes a share by 10 to 60% of itself, and typically moves a centre by 0.1 eV, or by 0.3 for an early metal's d and 0.7 for a metal's p."}, "notes": ["Our DFT code projects the states on free atoms' orbitals, made orthogonal by Löwdin's method, and our own script averages over energy, so counts and shares are approximate.", "A shell's centre is the mean energy of the middle 80% of its filled states, over all its element's atoms, and its marks are the means around their 10% and 90% points. Its count includes its share of the bonds, so a formally empty shell has one too.", "Energies are from the Fermi level, and states are counted down to −12 eV, or −17 for Sc 3d and B 2p. A shell may have gaps between its marks, so its centre is a mean and needn't be a level. Weight in a distant band can pull a mark far out, and the centre too.", "Densities of states are of both spins, and are converged to about 5%, except beside narrow peaks and in dips. Those at the Fermi level are averaged over about 0.1 eV, so beside a steep edge they take in its tail.", "The rest of the states lies in shells that aren't named, such as most elements' outer s, or in no orbital, as between the atoms. Most metals' empty p shells aren't projected on, so their neighbours' counts and shares take in part of that weight.", "The d shell of Sc is wide enough to take in part of the neighbours' states, so its weight in the filled states and at the Fermi level can be too high.", "The remaining notes are on the crystal's structure and ground state.", "r²SCAN puts the magnetic metals Cr, Fe and Co too low in energy beside many of their compounds, so one that has been made can seem unstable, most of all where that element is among its competing phases.", "r²SCAN can give a metal moments that are too large, or that the real one lacks, and can choose the wrong order."], "caution": "The crystal's structure or ground state is in some doubt; see the notes after the results.", "structure": {"cell": {"a": 9.304, "c": 7.289}, "sites": [["Sc", "3a", 0, 0, 0], ["Co", "18g", 0.3685, 0, 0.5], ["Co", "18h", 0.0896, 0.9104, 0.3628], ["B", "18h", 0.151, 0.849, 0.6161]], "relaxed_in": "r²SCAN", "starting_structure": "a calculated one from the Alexandria database"}, "values": {"filled_shells": {"Sc 3d": {"electrons_per_atom": 1.7, "centre_eV": -2.32, "lower_mark_eV": -6.0, "upper_mark_eV": -0.4}, "Co 3d": {"electrons_per_atom": 7.8, "centre_eV": -2.38, "lower_mark_eV": -4.9, "upper_mark_eV": -0.5}, "B 2p": {"electrons_per_atom": 2.7, "centre_eV": -4.5, "lower_mark_eV": -7.0, "upper_mark_eV": -2.1}}, "states_at_the_fermi_level_per_eV_per_atom": 0.68, "mean_states_per_eV_per_atom_in_ranges_from_the_fermi_level": {"−1.5 to 0 eV": 1.16, "−0.3 to 0 eV": 0.86, "0 to 0.3 eV": 0.53, "0 to 1.5 eV": 0.63}, "shares_at_the_fermi_level_percent": {"Co 3d": 82, "B 2p": 8, "Sc 3d": 3, "the rest": 7}, "states_at_the_fermi_level_per_eV_per_atom_of_its_element": {"Sc 3d": 0.36, "Co 3d": 0.89, "B 2p": 0.17}}, "ground_state": {"method": "r²SCAN", "program": "our DFT code", "energy_above_hull_meV_per_atom": 66, "magnetic_order": "ferromagnetic", "kind_of_order_is_decided_in_this_method": false}, "notes_on_the_results": {"notes": ["Within 1.5 eV of the Fermi level the density of states, per eV and atom and averaged over about 0.1 eV, is highest (1.31) at −0.45 eV. Within 1.5 eV of the Fermi level it is lowest (0.43) at +1.45 eV.", "The remaining notes are on the crystal's structure and ground state.", "The magnetic order is undecided, since the lowest states are too close to rank with confidence."]}, "run_times": {"this_property": ["Our DFT code, r²SCAN single point with density of states (19 atoms, 7×7×7 k-mesh, 12×12×12 k-mesh for the density of states, spin-polarised): 2.2 min on 16 vCPUs (Intel Xeon)."]}}